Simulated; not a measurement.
{"formula": "Ba3P2", "space_group": "I-42d", "property": "band gap under pressure", "method": {"name": "r²SCAN+rVV10, from cells of slightly less and more volume with the shape and atoms relaxed, at 0 K", "program": "dft", "known_error": "In our tests of r²SCAN on nine mostly stiff crystals without moments, the gap's dE/d ln V was on average 1.0 eV from the measured one and its dE/dP 7 meV per GPa, though a soft crystal's error per GPa can be many times that."}, "caution": "The crystal's structure or ground state is in some doubt; see the notes after the results.", "structure": {"cell": {"a": 9.775, "c": 29.275}, "sites": [["Ba", "16e", 0.0633, 0.1862, 0.0653], ["Ba", "16e", 0.0692, 0.188, 0.3909], ["Ba", "16e", 0.0851, 0.1622, 0.7319], ["P", "8c", 0, 0, 0.1652], ["P", "8d", 0.3783, 0.25, 0.125], ["P", "16e", 0.138, 0.2399, 0.2885]], "relaxed_in": "r²SCAN+rVV10", "starting_structure": "a calculated one from the Materials Project"}, "values": {"gap_slope_with_pressure_meV_per_GPa": -34.0, "gap_slope_with_log_volume_eV": 1.06, "least_direct_gap_slope_with_log_volume_eV": null, "hydrostatic_bulk_modulus_GPa": 31.2}, "ground_state": {"method": "r²SCAN+rVV10", "program": "dft", "energy_above_hull_meV_per_atom": 0, "band_gap_eV": 0.35, "magnetic_order": "none"}, "notes_on_the_results": {"notes": ["With 1% less and more volume (steps of 0.01 in ln V), and the shape and atoms relaxed, the pressure changes by +0.32 and −0.30 GPa, which is a bulk modulus of 31.2 GPa. Each 1% of volume changes a by 0.34% and c by 0.32%.", "The r²SCAN+rVV10 gap changes by −11 meV when squeezed and by +11 meV when stretched, so dE/d ln V is 1.06 eV and dE/dP is −34.0 meV per GPa.", "The least direct gap is given no slope, since the cell folds the bands of a smaller one.", "The remaining notes are on the crystal's structure and ground state.", "Learned potentials relaxed some other structures of this formula and put them higher, and DFT didn't calculate them, so one may still be lower.", "In r²SCAN+rVV10, a gap as narrow as this crystal's is often half the real one, or less."]}, "run_times": {"this_property": ["r²SCAN+rVV10 relaxation in a fixed cell, 5 runs (40 atoms, 32 k-points): from 22 s (1 step) to 99 s (3 steps) on 16 vCPUs (Intel Xeon), summing to 4.9 min.", "r²SCAN+rVV10 single point with band energies, 3 runs (40 atoms, 32 k-points, bands at 25 k-points): 29 to 92 s each on 16 vCPUs, summing to 3.0 min.", "Together these used 2.1 vCPU-hours."]}}